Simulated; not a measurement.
{"material": "amorphous SiO₂/largely crystalline HfO₂ with an oxide layer of 75% B and 25% Ag", "family": "dipole layers between amorphous silica and largely crystalline hafnia", "design": {"dopant": "Ag", "codopant": "B", "share": 75}, "added_cations_1e14_per_cm2": {"Ag": 1.81, "B": 5.44}, "method": "Learned potentials made this structure. NEP89 quenched the two films, and PET-MAD relaxed them, and then, with every mass set to 25 u, melted the middle of the stack at 5000 K, held it at 3200 K for 4.5 ps, cooled it to 1400 K in 9 ps and then to 100 K, and relaxed it. r²SCAN at 500 eV (PAW, Γ point, dipole correction) then relaxed it for up to 12 steps, towards 0.12 eV/Å. Atoms tagged 0 stayed where the potentials put them, and those tagged 2 moved as one body. The undoped stacks' and crystalline oxides' values were calculated beforehand in the DFT code, with the same PAW files. A threshold shift is the vacuum step of a blank, which is the same stack with a layer of HfO₂, less this stack's.", "check_against_measurements": "This method missed its check: for six elements, differences between mean shifts were 0.32 V off, where 0.25 was allowed and predicting no change gives 0.44. That supports a large change's direction, and not its size. The other quantities are unchecked. No measured shift was compared for Ag. No measured shift was compared for B.", "limits": "There is no silicon channel, gate metal or fixed charge, and the layer was put at the interface by hand. The potentials have no explicit long-range electrostatics. PET-MAD's energies favour large dipoles more than r²SCAN's do, so it probably exaggerates differences between layers. The slab's free faces can set its gap. The melt's height is fixed by an assumed volume for each oxide, which the added thickness mostly repeats.", "note": "This is one small glass. Its step scatters from glass to glass by 0.6 to 1.2 V, depending on the layer, so only the mean of many is a prediction. A state's shares are as the DFT code divides it among the atoms, and another division would give other shares.", "zero_of_the_shifts": "The blank only adds HfO₂ to HfO₂, which should shift nothing, yet its vacuum step lies 0.26 ± 0.05 V from that of the stack with no layer, for an unknown cause. So the zero of these shifts is unsure by about that much, and those from the blank were mostly more negative than the measured ones.", "threshold_shift_of_all_cells_V": {"mean": -0.613, "standard_error": 0.095, "cells": 127, "mean_from_the_stack_with_no_layer": -0.352}, "r2SCAN": {"vacuum_step_hafnia_less_silica_eV": -0.61, "slab_gap_eV": 3.11, "highest_filled_state_shares": {"O": 0.93, "Si": 0.0, "Hf": 0.03, "Ag": 0.02, "B": 0.03}, "lowest_empty_state_shares": {"O": 0.4, "Si": 0.02, "Hf": 0.04, "Ag": 0.5, "B": 0.04}, "threshold_shift_V": -0.818, "largest_force_left_eV_per_angstrom": 0.077, "dopants": {"Ag": {"effective_coordination_number": 2.63, "oxygen_bond_angstrom": 2.308, "share_of_its_oxygens_on_Si": 0.25, "share_of_its_oxygens_on_Hf": 0.75}, "B": {"effective_coordination_number": 2.93, "oxygen_bond_angstrom": 1.374, "share_of_its_oxygens_on_Si": 0.0, "share_of_its_oxygens_on_Hf": 0.88}}, "Si_O_Si_bridges": 48, "oxygens_on_one_Si": 0, "O_O_bonds": 0}, "structure_from_the_learned_potentials": {"cell_angstrom": [10.5, 10.5, 29.0], "elements": "O Si Si Si O O O Si O O O Si Si O Si O Si Si Si O Si O O Si O O O Si Si O O O O O Si O O Si O O Si O O O O Si O O Si O O O O Si O Si O O O Si Si O O Si O O O O O O O O O O O O O O O Hf O O O Hf O O O Hf O O Hf O Hf O O O O Hf O O O Hf O O Hf O O Hf Hf Hf O O O Hf O Hf O O O O O Hf Hf Hf Hf O O O Hf Hf O O Hf O O O Hf Hf Hf O Hf O O O Ag Ag O B O O O B O B O O B O B O O B", "tags": "001111000001101110010001101001100011101001111100110101001111100011011110122121111112121212212111211222211221211221212212121221111222122211212221111111111111111111", "positions_angstrom": [[3.377, 3.662, 6.065], [4.443, 4.417, 7.049], [7.156, 6.561, 9.224], [3.836, 1.127, 12.465], [7.642, 6.885, 12.434], [1.488, 6.435, 12.188], [4.053, 10.207, 8.514], [3.452, 9.07, 7.511], [10.32, 10.194, 5.879], [0.429, 7.787, 7.162], [9.6, 4.135, 7.377], [3.65, 8.845, 12.112], [4.842, 10.351, 9.936], [0.727, 4.237, 5.422], [4.797, 3.804, 12.619], [4.198, 1.01, 10.868], [0.905, 7.812, 11.517], [1.226, 7.245, 8.511], [0.24, 4.218, 8.495], [3.527, 4.755, 13.026], [5.361, 7.169, 6.994], [0.87, 9.965, 8.334], [9.397, 2.346, 5.388], [8.397, 8.069, 11.539], [0.794, 1.207, 10.193], [4.699, 8.564, 6.607], [8.262, 1.839, 11.024], [9.644, 3.925, 5.79], [10.428, 0.563, 9.009], [2.041, 8.942, 11.815], [9.072, 10.384, 9.56], [4.219, 6.012, 6.926], [7.773, 5.666, 8.021], [6.551, 6.678, 6.002], [1.383, 2.232, 11.305], [4.819, 3.604, 11.017], [9.937, 3.711, 9.802], [0.819, 9.331, 6.834], [4.712, 2.296, 13.203], [2.749, 7.837, 8.349], [1.814, 3.294, 6.268], [8.204, 7.557, 9.987], [2.277, 1.562, 12.462], [4.013, 10.12, 13.074], [6.133, 4.719, 12.932], [3.066, 6.041, 12.136], [6.019, 4.172, 6.657], [0.948, 5.666, 8.607], [7.865, 0.304, 10.549], [6.426, 0.226, 9.789], [9.992, 1.498, 7.756], [9.923, 8.105, 12.099], [1.41, 1.772, 5.858], [3.614, 4.144, 10.085], [2.364, 9.515, 6.383], [7.235, 5.285, 6.512], [3.92, 7.337, 12.655], [2.25, 3.353, 10.498], [0.674, 7.755, 9.932], [9.264, 3.145, 11.18], [7.223, 5.382, 11.896], [4.112, 3.984, 8.574], [5.928, 7.349, 8.521], [10.37, 1.303, 6.174], [6.623, 5.576, 10.405], [0.068, 2.8, 12.074], [1.483, 3.366, 7.866], [7.826, 9.596, 11.678], [4.584, 8.978, 10.78], [8.467, 4.364, 11.869], [3.383, 5.693, 10.565], [8.346, 4.826, 5.395], [8.718, 1.296, 19.923], [3.414, 5.323, 21.794], [10.413, 0.072, 21.791], [10.474, 6.364, 18.008], [6.913, 7.851, 21.604], [8.817, 3.827, 19.367], [5.15, 1.863, 19.869], [3.296, 8.106, 19.465], [4.815, 6.656, 19.872], [1.654, 1.356, 19.89], [4.229, 1.03, 15.949], [10.414, 3.849, 23.18], [10.345, 9.306, 18.096], [8.662, 2.556, 23.551], [1.622, 3.949, 19.918], [1.664, 1.186, 22.074], [3.058, 6.86, 17.685], [5.163, 7.808, 23.56], [3.414, 3.848, 23.177], [7.876, 8.941, 18.831], [5.165, 1.185, 22.074], [1.606, 9.099, 19.809], [0.558, 3.732, 17.691], [5.633, 8.729, 17.987], [3.412, 2.597, 21.591], [1.547, 0.042, 18.13], [3.664, 4.348, 18.412], [1.667, 4.996, 23.611], [3.414, 0.07, 21.788], [8.664, 6.441, 22.091], [1.663, 2.555, 23.545], [9.623, 1.58, 15.009], [4.659, 9.678, 16.404], [8.664, 10.252, 23.608], [10.414, 5.325, 21.799], [5.201, 5.667, 18.214], [10.413, 9.105, 23.187], [1.71, 5.219, 18.369], [2.925, 1.799, 17.762], [5.164, 2.554, 23.546], [10.406, 2.601, 21.593], [8.667, 0.083, 17.947], [5.164, 4.995, 23.61], [10.458, 7.849, 19.476], [10.405, 7.852, 21.605], [8.661, 7.809, 23.566], [7.16, 1.365, 17.802], [6.912, 2.599, 21.592], [1.72, 6.638, 19.895], [8.663, 1.189, 22.077], [0.644, 2.348, 16.039], [5.166, 6.437, 22.088], [6.915, 3.848, 23.179], [7.004, 6.853, 18.043], [7.331, 1.102, 14.745], [8.03, 3.361, 15.1], [7.042, 2.51, 19.372], [3.414, 9.104, 23.183], [6.916, 5.324, 21.796], [1.665, 10.251, 23.605], [10.479, 2.696, 19.469], [5.163, 10.251, 23.606], [1.661, 7.809, 23.558], [8.666, 4.997, 23.612], [8.568, 5.499, 18.301], [3.311, 2.671, 19.509], [6.914, 9.103, 23.186], [10.318, 4.113, 15.23], [1.664, 6.438, 22.088], [6.915, 0.071, 21.791], [3.411, 7.849, 21.603], [8.866, 6.589, 19.959], [8.706, 7.679, 15.814], [6.512, 5.906, 14.974], [6.236, 9.542, 15.208], [8.363, 2.011, 14.928], [1.427, 0.422, 16.228], [10.286, 1.418, 17.875], [8.507, 5.436, 16.136], [9.026, 4.3, 15.427], [3.588, 8.153, 15.692], [3.251, 1.862, 16.362], [4.717, 6.111, 16.269], [2.574, 2.778, 15.627], [7.329, 10.345, 15.286], [3.364, 9.621, 18.102], [6.85, 8.223, 18.327], [6.599, 4.308, 18.432], [8.391, 9.855, 16.055], [3.746, 7.061, 16.433]]}, "structure_after_r2SCAN": {"cell_angstrom": [10.5, 10.5, 29.0], "elements": "O Si Si Si O O O Si O O O Si Si O Si O Si Si Si O Si O O Si O O O Si Si O O O O O Si O O Si O O Si O O O O Si O O Si O O O O Si O Si O O O Si Si O O Si O O O O O O O O O O O O O O O Hf O O O Hf O O O Hf O O Hf O Hf O O O O Hf O O O Hf O O Hf O O Hf Hf Hf O O O Hf O Hf O O O O O Hf Hf Hf Hf O O O Hf Hf O O Hf O O O Hf Hf Hf O Hf O O O Ag Ag O B O O O B O B O O B O B O O B", "tags": "001111000001101110010001101001100011101001111100110101001111100011011110122121111112121212212111211222211221211221212212121221111222122211212221111111111111111111", "positions_angstrom": [[3.377, 3.662, 6.065], [4.443, 4.417, 7.049], [7.149, 6.558, 9.225], [3.821, 1.145, 12.46], [7.62, 6.898, 12.425], [1.465, 6.45, 12.171], [4.053, 10.207, 8.514], [3.452, 9.07, 7.511], [10.32, 10.194, 5.879], [0.429, 7.787, 7.162], [9.6, 4.135, 7.377], [3.625, 8.863, 12.111], [4.836, 10.36, 9.938], [0.727, 4.237, 5.422], [4.775, 3.822, 12.622], [4.193, 1.022, 10.865], [0.887, 7.827, 11.504], [1.226, 7.245, 8.511], [0.24, 4.218, 8.495], [3.493, 4.765, 13.006], [5.361, 7.169, 6.994], [0.87, 9.965, 8.334], [9.397, 2.346, 5.388], [8.376, 8.076, 11.53], [0.8, 1.22, 10.179], [4.699, 8.564, 6.607], [8.239, 1.85, 11.017], [9.644, 3.925, 5.79], [10.428, 0.563, 9.009], [2.02, 8.96, 11.795], [9.069, 10.395, 9.564], [4.219, 6.012, 6.926], [7.773, 5.666, 8.021], [6.551, 6.678, 6.002], [1.365, 2.255, 11.294], [4.796, 3.618, 11.019], [9.913, 3.718, 9.789], [0.819, 9.331, 6.834], [4.697, 2.311, 13.197], [2.749, 7.837, 8.349], [1.814, 3.294, 6.268], [8.194, 7.559, 9.978], [2.265, 1.586, 12.446], [3.978, 10.14, 13.075], [6.108, 4.739, 12.934], [3.044, 6.058, 12.126], [6.019, 4.172, 6.657], [0.948, 5.666, 8.607], [7.853, 0.314, 10.543], [6.418, 0.233, 9.776], [9.992, 1.498, 7.756], [9.904, 8.123, 12.076], [1.41, 1.772, 5.858], [3.599, 4.162, 10.082], [2.364, 9.515, 6.383], [7.235, 5.285, 6.512], [3.893, 7.353, 12.643], [2.223, 3.38, 10.483], [0.66, 7.764, 9.92], [9.237, 3.159, 11.168], [7.195, 5.395, 11.898], [4.112, 3.984, 8.574], [5.928, 7.349, 8.521], [10.37, 1.303, 6.174], [6.602, 5.583, 10.404], [0.044, 2.814, 12.053], [1.483, 3.366, 7.866], [7.803, 9.602, 11.662], [4.572, 8.996, 10.788], [8.444, 4.382, 11.853], [3.368, 5.712, 10.553], [8.346, 4.826, 5.395], [8.785, 1.289, 19.894], [3.479, 5.323, 21.775], [10.478, 0.072, 21.772], [10.556, 6.39, 17.991], [6.978, 7.85, 21.584], [8.88, 3.819, 19.357], [5.211, 1.861, 19.845], [3.371, 8.094, 19.449], [4.902, 6.661, 19.836], [1.719, 1.353, 19.878], [4.353, 1.086, 16.005], [10.479, 3.849, 23.16], [10.395, 9.313, 18.098], [8.727, 2.555, 23.532], [1.677, 3.95, 19.892], [1.728, 1.185, 22.054], [3.135, 6.856, 17.653], [5.228, 7.807, 23.54], [3.479, 3.847, 23.157], [7.897, 8.953, 18.8], [5.23, 1.184, 22.054], [1.683, 9.088, 19.779], [0.584, 3.758, 17.672], [5.692, 8.666, 17.885], [3.477, 2.596, 21.571], [1.615, 0.032, 18.114], [3.745, 4.352, 18.424], [1.732, 4.995, 23.591], [3.478, 0.069, 21.768], [8.728, 6.441, 22.071], [1.728, 2.555, 23.525], [9.73, 1.575, 14.977], [4.689, 9.688, 16.378], [8.729, 10.252, 23.588], [10.479, 5.325, 21.779], [5.277, 5.674, 18.176], [10.478, 9.104, 23.167], [1.786, 5.214, 18.351], [2.925, 1.834, 17.743], [5.228, 2.554, 23.526], [10.471, 2.6, 21.573], [8.72, 0.093, 17.96], [5.229, 4.994, 23.59], [10.531, 7.844, 19.461], [10.47, 7.851, 21.585], [8.726, 7.808, 23.546], [7.238, 1.401, 17.773], [6.977, 2.598, 21.572], [1.797, 6.632, 19.875], [8.728, 1.188, 22.057], [0.733, 2.339, 16.037], [5.231, 6.436, 22.068], [6.98, 3.847, 23.159], [7.11, 6.836, 17.974], [7.428, 1.136, 14.694], [8.166, 3.387, 15.031], [7.102, 2.524, 19.351], [3.479, 9.103, 23.163], [6.98, 5.323, 21.776], [1.73, 10.25, 23.585], [10.545, 2.69, 19.449], [5.227, 10.25, 23.586], [1.726, 7.808, 23.538], [8.73, 4.996, 23.592], [8.669, 5.485, 18.283], [3.381, 2.67, 19.494], [6.979, 9.102, 23.166], [10.465, 4.111, 15.184], [1.729, 6.437, 22.068], [6.979, 0.07, 21.772], [3.476, 7.848, 21.583], [8.933, 6.583, 19.925], [8.853, 7.723, 15.847], [6.676, 5.893, 15.046], [6.28, 9.613, 15.186], [8.473, 2.027, 14.879], [1.539, 0.386, 16.201], [10.374, 1.411, 17.85], [8.665, 5.436, 16.105], [9.173, 4.31, 15.381], [3.652, 8.141, 15.66], [3.333, 1.891, 16.358], [4.776, 6.077, 16.218], [2.657, 2.782, 15.592], [7.387, 10.392, 15.272], [3.456, 9.636, 18.107], [6.915, 8.2, 18.262], [6.659, 4.312, 18.423], [8.435, 9.898, 16.061], [3.822, 7.045, 16.399]]}, "run_times": ["melt and quench of 2 cells with the learned potential PET-MAD, 64 runs (162 atoms): 2,825 to 5,617 s each on 4 vCPUs (AMD EPYC, Intel Xeon).", "r²SCAN relaxation, 127 runs (162 atoms): 125 to 1,172 s each on 16 vCPUs (AMD EPYC, Intel Xeon).", "HSE06 single point, 4 runs (162 atoms): 470 to 717 s each on 16 vCPUs (AMD EPYC, Intel Xeon)."]}